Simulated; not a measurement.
{"defect": "interstitial H", "place": "1.3 Å into the amorphous Si₃N₄ from interface 2, Si(111) under Si₃N₄", "stack": "Si₃N₄ on Si(111)", "series": ["interstitial H in a stack of Si₃N₄ on Si(111), by its depth at interface 2, Si(111) under Si₃N₄"], "model": "The clean cell has 280 atoms and is 11.5 × 13.3 Å in the plane. It repeats 15 Å of Si and 12 Å of amorphous Si₃N₄, with no vacuum. In the plane the Si has r²SCAN's lattice constant (a = 5.444 Å). The film is one small network of about 2.8 g/cm³, which stands in for the glass. 15% of its atoms are H, which its band edges and permittivity leave out. The channel's atoms with one, two and three bonds to N number 11, 0 and 0 at interface 1, and 11, 0 and 0 at interface 2. The cell has one twofold N atom and one fourfold N atom. The cell is one of 48 networks that were annealed by switching bonds under a model of springs, with 25 H atoms on chosen sorts of site. The learned potential PET-MAD relaxed the lowest, and r²SCAN chose among eight for a low energy, a clean gap, a small field in the channel and a usual density. The cell was aged until 47 anneals and pushes with PET-MAD proposed nothing that r²SCAN put 0.01 eV lower. r²SCAN then relaxed its atoms and its period. A real interface has many local structures, and this is only one.", "method": "Plane-wave PAW DFT in our DFT code, with waves that fade out about a cutoff of 510 eV and end at 561, the one k-point (¼, ¼, ¼) and 0.01 eV of Gaussian smearing. The meta-GGA r²SCAN and the screened hybrid HSE06 each relaxed all the atoms, at a fixed lattice. The learned potential PET-MAD, which knows no charge, relaxed 70 starts near this site and proposed 23 forms. Rough neutral single points, and then the relaxed states' orbitals, suggested which charges could be stable with the Fermi level between about -1.3 and 2.7 eV on HSE06's scale below. No charge past ±4 was tried, nor past ±2 in a cell that differs from the clean one only by an O atom or an added H. r²SCAN relaxed the likeliest forms, and some that were built by rule, with the charge +1, 0 or −1. In each charge that it held, it also relaxed any new form among the lowest two that another learned potential found from those forms and 32 or more distortions. That search had two rounds, whose starts and forms are counted together, repeats included. The second had more and other distortions, and handed up to twice as many forms to r²SCAN. HSE06 relaxed the lowest of them and further starts, with the charge +1, 0 or −1. Each charge's lowest state was then solved again, in every functional, with a free spin and a search for lower electronic states. A charge counts only if it stays at the defect. Its periodic images are removed by this study's own solution of Komsa and Pasquarello's model, with a Gaussian charge and a fitted dipole between layers of calculated permittivity, lined up at the far atoms. As a check, HSE06 relaxed each state again in a cell of twice the area, without that search. A layer's band edges are calculated apart, in the same functional on a k-mesh, and lined up by the potential at its inner atoms. They are the bulk material's, and lack a thin layer's confinement, though a monolayer's are those of the lone sheet. A crystal's have r²SCAN's shift from spin–orbit coupling, which nothing else has, and a glass's lie in the tails of its bands. No energy has vibrations or temperature.", "known_errors": "Against 10 measured levels of dangling bonds at Si and SiC under SiO₂, HSE06 was 0.58 eV off on average (28% of the gap). That failed our check, as it did no better between like cases than predicting no change. On Si its +1/0 levels were on average 0.31 eV too low (28%), and its 0/−1 levels 0.13 eV too high (12%). On SiC those of a C adatom over a second-layer C, which may not be the measured centre, were 2.01 eV too high (62%). Against 46 measured levels of main-group defects in bulk crystals, placed in the middle of such stacks' channels, HSE06 gave a value for 43, and was 0.13 eV off on average (7% of the gap). That missed our marks, but beat predicting no change between like cases. Against 24 measured levels of transition metals placed likewise, HSE06 was 0.18 eV off on average (13% of the gap). That passed our check. Against 9 measured levels in insulators, which are less surely assigned, HSE06 gave a value for 7, and was 0.54 eV off on average (8% of the insulator's calculated gap), mostly too low. That missed our marks, but beat predicting no change between like cases. Against 36 measured valence offsets at insulators, HSE06 was 0.73 eV off on average (36% of their size), mostly too low. That missed our marks, but beat predicting no change between like cases. HSE06's isotropic hyperfine couplings were a median of 22% from 9 measured ones. That missed our marks, but beat predicting no change between like cases. This stack's HSE06 barrier for holes from Si into amorphous Si₃N₄, as a mean over its interfaces, is 0.50 eV (26%) under the median of 5 laboratories' measurements. This stack's HSE06 barrier for electrons from the valence edge of Si into amorphous Si₃N₄, as a mean over its interfaces, is 0.13 eV (4%) under one laboratory's measurement. At the nitride's K centre (a dangling bond on Si with three N behind it), HSE06 had the neutral's spin on that Si, as measured, at 6 of 6 sites, and the measured negative U at 2 of 6 sites (with no value at 1). The mean of its two levels was 1.22 eV too low (27% of the gap). This is no independent check. A 4×4 k-mesh moved r²SCAN's formation energies of seven defects by up to 0.03 eV (about 1%) in a stack on Si that is 12 Å wide, and a Si vacancy's by 0.18 eV (about 5%) in one of 11 Å. The search for forms had one round unless the method says two, and it can miss a lower one, above all in a glass. After one round, a harder search put some charge over 0.1 eV lower in r²SCAN in 18 of 70 random defects, by 0.55 eV on average (19% of those formation energies) and up to 1.3. After two, a third round did so in 8 of 50 others, by 0.47 eV on average (23% of those formation energies) and up to 1.0. A state with fewer than two unpaired electrons had our DFT code's light search for lower electronic states, and its standard one lowered none of 180 such states. In 139 defects, VASP's r²SCAN levels on the same structures differed by 0.02 eV on average (0.8% of the first layer's HSE06 gap).", "notes": ["In HSE06's charge 0 and −1 the defect's rebonding has left Si216 short of a bond, about 4 Å away and 1.4 Å into the amorphous Si₃N₄ from interface 2, Si(111) under Si₃N₄. In charge 0 an unpaired electron is centred there. A carrier on such an atom counts as staying at the defect, but the place given and the model of the images don't follow it there. ", "In HSE06's charge 0 and −1 the H is no atom or hydride, but still a proton on an anion, and each electron beyond charge +1 lies on the stack's own atoms beside it.", "A cell of twice the area moves HSE06's energy of charge −1 by -0.17 eV, so the values aren't converged to better than that.", "The defect may have further levels in its own layer's wider gap, since a charge whose orbital lies in the bands of Si can't be kept on it here."], "conventions": "Edges, levels and orbitals count from each functional's own valence edge of Si, where that layer comes nearest to the defect. A formation energy has the Fermi level there, and exchanges atoms with H₂ molecules. Atoms keep their numbers in the clean stack. The near atoms' places count from the defect's centre, with z across the layers. Each is at its periodic image nearest that, so a bond may cross the cell's edge. An IAO charge is an atom's charge in our DFT code's intrinsic atomic orbitals. A distortion includes any shift of whole layers against each other, which so small a cell can exaggerate.", "band_edges_eV": {"HSE06": {"Si": {"valence": 0.0, "conduction": 1.13}, "amorphous Si₃N₄": {"valence": -1.32, "conduction": 3.13}}, "HISS": {"Si": {"valence": 0.0, "conduction": 1.41}, "amorphous Si₃N₄": {"valence": -1.6, "conduction": 3.67}}, "TASK": {"Si": {"valence": 0.0, "conduction": 1.0}, "amorphous Si₃N₄": {"valence": -1.19, "conduction": 3.32}}, "r²SCAN": {"Si": {"valence": 0.0, "conduction": 0.76}, "amorphous Si₃N₄": {"valence": -0.98, "conduction": 2.58}}, "G₀W₀ from HSE06, in the bulk crystal, on HSE06's scale, with no like correction to the defect's levels": {"known_error": "G₀W₀'s edges aren't shown to be better than the hybrids'. It has no vertex terms or vibrations, its gap of Si is 1.41 eV, or 26% over the 1.12 measured at room temperature, and a start from r²SCAN made seven crystals' gaps 6 to 15% narrower.", "Si": {"valence": -0.55, "conduction": 0.86}}}, "lowest held charges as the Fermi level rises through the gap of Si": {"HSE06": ["+1", "0", "−1"], "HISS": ["+1", "0", "−1"], "TASK": ["+1", "0", "−1"], "r²SCAN": ["+1", "0", "−1"]}, "charge_transition_levels": [{"charges": "+1/0", "eV": {"HSE06": 0.96, "HISS": 1.09, "TASK": 0.75, "r²SCAN": 0.6}, "against Si": {"in the gap": ["HSE06", "HISS", "TASK", "r²SCAN"]}, "in_HSE06": {"both_charges_can_be_the_lowest": true, "note": "The two charges differ in their bonds, so the distortion and any relaxation energy include that rebonding, which may have a barrier.", "from the edges of Si, eV": {"over_valence": 0.96, "under_conduction": 0.17}, "from the edges of amorphous Si₃N₄, eV": {"over_valence": 2.27, "under_conduction": 2.17}, "eV in a cell of twice the area": 0.87}}, {"charges": "0/−1", "eV": {"HSE06": 0.97, "HISS": 1.24, "TASK": 0.86, "r²SCAN": 0.73}, "against Si": {"in the gap": ["HSE06", "HISS", "TASK", "r²SCAN"]}, "in_HSE06": {"both_charges_can_be_the_lowest": true, "mass_weighted_distortion_angstrom_root_u": 2.2, "from the edges of Si, eV": {"over_valence": 0.97, "under_conduction": 0.16}, "from the edges of amorphous Si₃N₄, eV": {"over_valence": 2.29, "under_conduction": 2.16}, "eV in a cell of twice the area": 0.88}}], "U = E(q+1) + E(q−1) − 2E(q), in eV, by q": {"0": {"HSE06": 0.01, "HISS": 0.16, "TASK": 0.11, "r²SCAN": 0.13}}, "charge_states": [{"charge": "+1", "formation_energy_eV": {"HSE06": -0.33, "HISS": -0.47, "r²SCAN": 0.0}, "in_HSE06": {"net_spin_moment_mu_B": 0, "atoms": [{"atom": "H281", "bonds_angstrom": {"N155": 1.022}, "iao_charge": 0.34}], "new_bonds_angstrom": {"N155–H281": 1.02}, "largest_move_of_a_host_atom_angstrom": {"within 5 Å": 0.95, "beyond": 0.14}, "included_correction_for_periodic_images_eV": 0.11, "near_atoms_angstrom": {"H281": [0.05, -0.38, 0.11], "N155": [-0.92, -0.05, 0.19], "H156": [-0.87, 0.92, -0.14], "Si208": [-2.01, -0.99, -0.92], "Si9": [-1.38, -0.09, 2.1], "N261": [0.59, 0.04, -2.69], "N137": [2.88, 0.35, 0.35], "Si17": [0.56, -1.17, 2.8], "H138": [2.77, 1.35, 0.19], "N233": [-2.0, -0.43, -2.52], "Si10": [2.56, -0.03, 2.04], "N157": [0.8, -3.19, 0.16], "N256": [-1.72, -2.68, -0.86], "N270": [-0.01, 3.39, 0.36], "H158": [1.77, -2.99, -0.05], "H162": [-3.55, 0.24, 0.33], "Si189": [-0.17, -3.35, -1.25]}}, "change of HSE06's formation energy in a cell of twice the area, eV": 0.0, "higher_forms_without_the_electronic_search": {"HSE06": [{"eV_higher": 0.19, "net_spin_moment_mu_B": 0, "new_bonds_angstrom": {"N155–H281": 1.01, "H156–N270": 1.03}, "broken_bonds_angstrom": {"N155–H156": 2.43}}], "r²SCAN": [{"eV_higher": 0.19, "net_spin_moment_mu_B": 0, "new_bonds_angstrom": {"N155–H281": 1.02, "H156–N270": 1.04}, "broken_bonds_angstrom": {"N155–H156": 2.41}}, {"eV_higher": 0.35, "net_spin_moment_mu_B": 0, "new_bonds_angstrom": {"N256–H281": 1.03}}, {"eV_higher": 0.47, "net_spin_moment_mu_B": 0, "new_bonds_angstrom": {"Si3–H281": 1.65, "Si20–H281": 1.62}, "broken_bonds_angstrom": {"Si3–Si20": 3.26}}, {"eV_higher": 0.82, "net_spin_moment_mu_B": 0, "new_bonds_angstrom": {"Si11–H281": 1.6, "Si17–H281": 1.59}, "broken_bonds_angstrom": {"Si11–Si17": 3.05}}]}}, {"charge": "0", "formation_energy_eV": {"HSE06": 0.63, "HISS": 0.61, "r²SCAN": 0.6}, "in_HSE06": {"net_spin_moment_mu_B": 1, "atoms": [{"atom": "H281", "bonds_angstrom": {"N155": 1.013}, "iao_charge": 0.31}, {"atom": "Si216", "bonds_angstrom": {"N229": 1.762, "N272": 1.803, "N255": 1.83}, "bond_angles_degrees": [88.4, 99.9, 111.7], "iao_charge": 1.06, "iao_charge_in_the_clean_stack": 1.45}, {"atom": "N155", "bonds_angstrom": {"H281": 1.013, "Si208": 1.699, "Si9": 1.778}, "bond_angles_degrees": [115.2, 116.7, 121.3], "iao_charge": -0.99, "iao_charge_in_the_clean_stack": -1.0}, {"atom": "H156", "bonds_angstrom": {"N270": 1.02}, "iao_charge": 0.32, "iao_charge_in_the_clean_stack": 0.32}, {"atom": "N270", "bonds_angstrom": {"H156": 1.02, "Si184": 1.717, "Si1": 1.761}, "bond_angles_degrees": [102.9, 107.8, 146.2], "iao_charge": -0.97, "iao_charge_in_the_clean_stack": -1.03}], "new_bonds_angstrom": {"N155–H281": 1.01, "H156–N270": 1.02}, "broken_bonds_angstrom": {"N155–H156": 2.52, "Si216–N270": 2.61}, "largest_move_of_a_host_atom_angstrom": {"within 5 Å": 1.96, "beyond": 0.34}, "hirshfeld_spins": {"Si216": 0.44, "N270": 0.09}, "hyperfine_couplings_MHz": [{"atom": "Si216", "isotope": "Si-29", "isotropic": -989.9, "principal_values": [-1091.9, -940.9, -936.8]}, {"atom": "Si4", "isotope": "Si-29", "isotropic": -34.4, "principal_values": [-41.4, -30.9, -30.8]}, {"atom": "N272", "isotope": "N-14", "isotropic": 35.3, "principal_values": [32.1, 32.8, 40.9]}, {"atom": "N270", "isotope": "N-14", "isotropic": 24.9, "principal_values": [20.2, 20.2, 34.4]}], "included_correction_for_periodic_images_eV": 0.0, "near_atoms_angstrom": {"H281": [0.0, 0.0, 0.0], "N155": [-0.98, -0.08, 0.23], "H156": [-0.02, 2.24, 0.15], "Si208": [-1.95, -0.95, -0.86], "Si9": [-1.36, -0.03, 1.97], "N261": [0.6, 0.04, -2.7], "N137": [2.93, 0.38, 0.36], "Si17": [0.54, -1.12, 2.78], "H138": [2.83, 1.39, 0.21], "N270": [0.48, 3.1, 0.4], "N233": [-1.99, -0.47, -2.52], "Si10": [2.57, -0.02, 2.04], "N256": [-1.72, -2.69, -0.89], "N157": [0.81, -3.21, 0.16], "H158": [1.74, -2.87, -0.04], "Si189": [-0.18, -3.35, -1.24], "H162": [-3.56, 0.23, 0.27], "Si184": [1.28, 3.51, -1.07], "Si1": [0.47, 3.24, 2.15], "Si216": [-1.92, 4.03, -0.05], "N229": [-1.65, 4.27, -1.77], "N272": [-3.68, 3.98, 0.35], "N255": [-1.6, 5.82, 0.19]}}, "change of HSE06's formation energy in a cell of twice the area, eV": -0.09, "higher_forms_without_the_electronic_search": {"r²SCAN": [{"eV_higher": 0.56, "net_spin_moment_mu_B": 1, "new_bonds_angstrom": {"Si3–H281": 1.58, "Si20–H281": 1.76}, "broken_bonds_angstrom": {"Si3–Si20": 3.31}}, {"eV_higher": 0.96, "net_spin_moment_mu_B": 1, "new_bonds_angstrom": {"Si15–H281": 1.56}, "broken_bonds_angstrom": {"Si15–Si27": 2.81}}, {"eV_higher": 1.09, "net_spin_moment_mu_B": 1, "new_bonds_angstrom": {"Si11–H281": 1.55}}]}}, {"charge": "−1", "formation_energy_eV": {"HSE06": 1.6, "HISS": 1.86, "r²SCAN": 1.33}, "in_HSE06": {"net_spin_moment_mu_B": 0, "atoms": [{"atom": "H281", "bonds_angstrom": {"N155": 1.011}, "iao_charge": 0.32}, {"atom": "N155", "bonds_angstrom": {"H281": 1.011, "Si208": 1.685, "Si9": 1.767}, "bond_angles_degrees": [117.0, 119.5, 122.6], "iao_charge": -1.0, "iao_charge_in_the_clean_stack": -1.0}, {"atom": "H156", "bonds_angstrom": {"N270": 1.034}, "iao_charge": 0.29, "iao_charge_in_the_clean_stack": 0.32}, {"atom": "Si216", "bonds_angstrom": {"N229": 1.83, "N272": 1.835, "N255": 1.952}, "bond_angles_degrees": [83.7, 94.7, 110.9], "iao_charge": 0.7, "iao_charge_in_the_clean_stack": 1.45}, {"atom": "N270", "bonds_angstrom": {"H156": 1.034, "Si184": 1.69, "Si1": 1.74}, "bond_angles_degrees": [100.8, 101.2, 148.6], "iao_charge": -1.02, "iao_charge_in_the_clean_stack": -1.03}], "new_bonds_angstrom": {"N155–H281": 1.01, "H156–N270": 1.03}, "broken_bonds_angstrom": {"N155–H156": 2.8, "Si216–N270": 2.92}, "largest_move_of_a_host_atom_angstrom": {"within 5 Å": 2.3, "beyond": 0.41}, "included_correction_for_periodic_images_eV": 0.09, "near_atoms_angstrom": {"H281": [-0.09, 0.24, -0.07], "N155": [-1.0, -0.09, 0.23], "Si208": [-1.96, -0.95, -0.85], "Si9": [-1.37, 0.02, 1.95], "H156": [-0.19, 2.59, 0.19], "N261": [0.6, 0.04, -2.7], "N137": [2.92, 0.38, 0.37], "H138": [2.65, 1.34, 0.18], "Si17": [0.52, -1.09, 2.78], "N270": [0.75, 2.94, 0.45], "N233": [-1.99, -0.46, -2.52], "Si10": [2.56, -0.01, 2.05], "H158": [1.71, -2.82, -0.03], "N157": [0.8, -3.2, 0.17], "N256": [-1.74, -2.68, -0.89], "Si189": [-0.19, -3.34, -1.23], "H162": [-3.57, 0.23, 0.26], "Si184": [1.32, 3.49, -1.04], "Si1": [0.53, 3.23, 2.16], "Si216": [-1.97, 3.88, -0.06], "N229": [-1.7, 4.25, -1.84], "N272": [-3.75, 3.99, 0.36], "N255": [-1.63, 5.79, 0.16]}}, "change of HSE06's formation energy in a cell of twice the area, eV": -0.17, "higher_forms_without_the_electronic_search": {"r²SCAN": [{"eV_higher": 0.43, "net_spin_moment_mu_B": 0, "new_bonds_angstrom": {"Si15–H281": 1.53}, "broken_bonds_angstrom": {"Si15–Si27": 2.93}}, {"eV_higher": 0.47, "net_spin_moment_mu_B": 0, "new_bonds_angstrom": {"Si15–H281": 1.52}, "broken_bonds_angstrom": {"Si15–Si27": 2.97}}, {"eV_higher": 0.74, "net_spin_moment_mu_B": 0, "new_bonds_angstrom": {"Si20–H281": 1.65}}, {"eV_higher": 0.78, "net_spin_moment_mu_B": 0, "new_bonds_angstrom": {"Si3–H281": 1.51}}, {"eV_higher": 0.88, "net_spin_moment_mu_B": 0, "new_bonds_angstrom": {"Si11–H281": 1.55}}, {"eV_higher": 1.02, "net_spin_moment_mu_B": 0, "new_bonds_angstrom": {"Si9–H281": 1.59}}]}}], "agreement_of_the_functionals": {"formation_energies_of_one_sign": "3 of 3"}, "run_times": ["r²SCAN relaxation in our DFT code, 34 runs (280 to 281 atoms): 68 to 530 s each on 16 vCPUs (AMD EPYC, Intel Xeon, Intel Xeon 6975P-C, Intel Xeon Platinum 8488C).", "search of the defect's forms with the learned potential PET-MAD, 2 runs (281 atoms): 747 to 942 s each on 16 vCPUs (AMD EPYC).", "r²SCAN single point with a search for lower states in our DFT code, 6 runs (280 to 281 atoms): 126 to 327 s each on 16 vCPUs (AMD EPYC, Intel Xeon, Intel Xeon 6975P-C, Intel Xeon Platinum 8488C).", "r²SCAN rough single points on the proposed forms in our DFT code, 6 runs (281 atoms): 69 to 229 s each on 16 vCPUs (AMD EPYC, Intel Xeon).", "relaxations with a learned potential, and not DFT, 6 runs (281 atoms): 7 to 17 s each on one shared H100.", "HSE06 relaxation in our DFT code, 5 runs (280 to 281 atoms): 313 to 1,135 s each on 16 vCPUs (AMD EPYC, Intel Xeon).", "HSE06 single point with a search for lower states in our DFT code (280 atoms): 31 s on one H200.", "HSE06 single point with a search for lower states in our DFT code, 3 runs (281 atoms): 662 to 868 s each on 32 vCPUs (AMD EPYC).", "HISS single point with a search for lower states in our DFT code, 3 runs (281 atoms): 47 to 60 s each on one H100.", "HISS single point with a search for lower states in our DFT code (280 atoms): 64 s on one H200.", "TASK single point with a search for lower states in our DFT code, 3 runs (281 atoms): 12 to 15 s each on one H100.", "TASK single point with a search for lower states in our DFT code (280 atoms): 109 s on 16 vCPUs (AMD EPYC).", "r²SCAN relaxation in our DFT code (280 atoms): 13 s on one H100.", "HSE06 relaxation in our DFT code (560 atoms): 37 s on one H200.", "HSE06 relaxation in our DFT code, 3 runs (561 atoms): 41 to 83 s each on one H100."]}